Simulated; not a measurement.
{"formula": "Gd3Y5O12", "space_group": "P1", "property": "electric field gradients and quadrupole couplings", "method": {"name": "r²SCAN", "program": "dft", "known_error": "In our tests on 74 crystals, none a known magnet or with a U, 83 quadrupole couplings lay typically 10% from the measured ones, but small ones can be far off, and in four salts with nearly degenerate d orbitals Fe's Mössbauer splittings were mostly 1.6 to 3 times too large."}, "notes": ["The gradients are for atoms at rest. Vzz is the tensor's principal value of largest size. A coupling is the size of eQVzz/h, for the isotope's tabulated quadrupole moment Q (Stone, IAEA, INDC(NDS)-0833, 2021). A site's number counts its element's sites in the structure's order.", "Spin–orbit coupling is left out, which can move the gradients at and beside Gd. In our tests it moved some heavy elements' by next to nothing, and Bi's in Bi₂Se₃ by over half.", "The gradients are those of the magnetic state, whose order, uneven filling of the orbitals or slight distortion can give a site a gradient or an asymmetry that the structure's symmetry forbids. Where it makes a site's atoms differ, the largest is given. An NQR line leaves out the hyperfine field of that order, which would split it.", "The remaining notes are on the crystal's structure and ground state.", "The gap in r²SCAN is typically 20 to 30% too narrow, by our tests.", "r²SCAN can choose the wrong magnetic order, or give one to a crystal that really has none."], "caution": "The crystal's structure or ground state is in some doubt; see the notes after the results.", "values": {"sites": {"Gd1": {"Vzz_1e21_V_per_m2": -14.9, "asymmetry": 0.57, "isotope": "155Gd", "quadrupole_coupling_size_MHz": 457, "highest_NQR_line_MHz": 240}, "Gd2": {"Vzz_1e21_V_per_m2": -13.4, "asymmetry": 0.6, "isotope": "155Gd", "quadrupole_coupling_size_MHz": 410, "highest_NQR_line_MHz": 217}, "Gd3": {"Vzz_1e21_V_per_m2": -14.3, "asymmetry": 0.51, "isotope": "155Gd", "quadrupole_coupling_size_MHz": 438, "highest_NQR_line_MHz": 228}, "Gd4": {"Vzz_1e21_V_per_m2": -13.1, "asymmetry": 0.58, "isotope": "155Gd", "quadrupole_coupling_size_MHz": 403, "highest_NQR_line_MHz": 212}, "Gd5": {"Vzz_1e21_V_per_m2": -14.9, "asymmetry": 0.57, "isotope": "155Gd", "quadrupole_coupling_size_MHz": 458, "highest_NQR_line_MHz": 241}, "Gd6": {"Vzz_1e21_V_per_m2": -14.2, "asymmetry": 0.5, "isotope": "155Gd", "quadrupole_coupling_size_MHz": 436, "highest_NQR_line_MHz": 227}, "Y1": {"Vzz_1e21_V_per_m2": -6.51, "asymmetry": 0.36}, "Y2": {"Vzz_1e21_V_per_m2": 11.8, "asymmetry": 0.09}, "Y3": {"Vzz_1e21_V_per_m2": 12.0, "asymmetry": 0.08}, "Y4": {"Vzz_1e21_V_per_m2": -6.0, "asymmetry": 0.45}, "Y5": {"Vzz_1e21_V_per_m2": -6.5, "asymmetry": 0.37}, "Y6": {"Vzz_1e21_V_per_m2": -5.97, "asymmetry": 0.44}, "Y7": {"Vzz_1e21_V_per_m2": -6.22, "asymmetry": 0.61}, "Y8": {"Vzz_1e21_V_per_m2": 12.2, "asymmetry": 0.04}, "Y9": {"Vzz_1e21_V_per_m2": 12.1, "asymmetry": 0.07}, "Y10": {"Vzz_1e21_V_per_m2": -6.31, "asymmetry": 0.63}, "O1": {"Vzz_1e21_V_per_m2": 1.32, "asymmetry": 0.45, "Vzz_axis": "at 78° to its shortest bond (to Gd)", "isotope": "17O", "quadrupole_coupling_size_MHz": 0.818, "highest_NQR_line_MHz": 0.237}, "O2": {"Vzz_1e21_V_per_m2": 1.47, "asymmetry": 0.46, "Vzz_axis": "at 30° to its shortest bond (to Y)", "isotope": "17O", "quadrupole_coupling_size_MHz": 0.908, "highest_NQR_line_MHz": 0.262}, "O3": {"Vzz_1e21_V_per_m2": 1.45, "asymmetry": 0.49, "Vzz_axis": "at 80° to its shortest bond (to Y)", "isotope": "17O", "quadrupole_coupling_size_MHz": 0.9, "highest_NQR_line_MHz": 0.259}, "O4": {"Vzz_1e21_V_per_m2": 1.29, "asymmetry": 0.56, "Vzz_axis": "at 76° to its shortest bond (to Y)", "isotope": "17O", "quadrupole_coupling_size_MHz": 0.798, "highest_NQR_line_MHz": 0.227}, "O5": {"Vzz_1e21_V_per_m2": 1.46, "asymmetry": 0.5, "Vzz_axis": "at 80° to its shortest bond (to Y)", "isotope": "17O", "quadrupole_coupling_size_MHz": 0.904, "highest_NQR_line_MHz": 0.259}, "O6": {"Vzz_1e21_V_per_m2": 1.38, "asymmetry": 0.45, "Vzz_axis": "at 50° to its shortest bond (to Y)", "isotope": "17O", "quadrupole_coupling_size_MHz": 0.855, "highest_NQR_line_MHz": 0.247}, "O7": {"Vzz_1e21_V_per_m2": 1.34, "asymmetry": 0.55, "Vzz_axis": "at 28° to its shortest bond (to Y)", "isotope": "17O", "quadrupole_coupling_size_MHz": 0.826, "highest_NQR_line_MHz": 0.235}, "O8": {"Vzz_1e21_V_per_m2": 1.45, "asymmetry": 0.47, "Vzz_axis": "at 78° to its shortest bond (to Y)", "isotope": "17O", "quadrupole_coupling_size_MHz": 0.896, "highest_NQR_line_MHz": 0.258}, "O9": {"Vzz_1e21_V_per_m2": 1.29, "asymmetry": 0.55, "Vzz_axis": "at 51° to its shortest bond (to Y)", "isotope": "17O", "quadrupole_coupling_size_MHz": 0.797, "highest_NQR_line_MHz": 0.227}, "O10": {"Vzz_1e21_V_per_m2": 1.47, "asymmetry": 0.44, "Vzz_axis": "at 78° to its shortest bond (to Y)", "isotope": "17O", "quadrupole_coupling_size_MHz": 0.911, "highest_NQR_line_MHz": 0.264}, "O11": {"Vzz_1e21_V_per_m2": 1.37, "asymmetry": 0.44, "Vzz_axis": "at 30° to its shortest bond (to Y)", "isotope": "17O", "quadrupole_coupling_size_MHz": 0.847, "highest_NQR_line_MHz": 0.245}, "O12": {"Vzz_1e21_V_per_m2": 1.38, "asymmetry": 0.56, "Vzz_axis": "at 79° to its shortest bond (to Y)", "isotope": "17O", "quadrupole_coupling_size_MHz": 0.853, "highest_NQR_line_MHz": 0.243}, "O13": {"Vzz_1e21_V_per_m2": 1.29, "asymmetry": 0.52, "Vzz_axis": "at 76° to its shortest bond (to Y)", "isotope": "17O", "quadrupole_coupling_size_MHz": 0.798, "highest_NQR_line_MHz": 0.228}, "O14": {"Vzz_1e21_V_per_m2": 1.37, "asymmetry": 0.53, "Vzz_axis": "at 30° to its shortest bond (to Y)", "isotope": "17O", "quadrupole_coupling_size_MHz": 0.849, "highest_NQR_line_MHz": 0.243}, "O15": {"Vzz_1e21_V_per_m2": 1.42, "asymmetry": 0.5, "Vzz_axis": "at 76° to its shortest bond (to Y)", "isotope": "17O", "quadrupole_coupling_size_MHz": 0.877, "highest_NQR_line_MHz": 0.252}, "O16": {"Vzz_1e21_V_per_m2": 1.35, "asymmetry": 0.44, "Vzz_axis": "at 78° to its shortest bond (to Gd)", "isotope": "17O", "quadrupole_coupling_size_MHz": 0.835, "highest_NQR_line_MHz": 0.242}, "O17": {"Vzz_1e21_V_per_m2": 1.44, "asymmetry": 0.46, "Vzz_axis": "at 77° to its shortest bond (to Y)", "isotope": "17O", "quadrupole_coupling_size_MHz": 0.89, "highest_NQR_line_MHz": 0.257}, "O18": {"Vzz_1e21_V_per_m2": 1.4, "asymmetry": 0.43, "Vzz_axis": "at 31° to its shortest bond (to Y)", "isotope": "17O", "quadrupole_coupling_size_MHz": 0.87, "highest_NQR_line_MHz": 0.252}, "O19": {"Vzz_1e21_V_per_m2": 1.53, "asymmetry": 0.41, "Vzz_axis": "at 80° to its shortest bond (to Y)", "isotope": "17O", "quadrupole_coupling_size_MHz": 0.948, "highest_NQR_line_MHz": 0.276}, "O20": {"Vzz_1e21_V_per_m2": 1.39, "asymmetry": 0.52, "Vzz_axis": "at 31° to its shortest bond (to Y)", "isotope": "17O", "quadrupole_coupling_size_MHz": 0.858, "highest_NQR_line_MHz": 0.246}, "O21": {"Vzz_1e21_V_per_m2": 1.37, "asymmetry": 0.53, "Vzz_axis": "at 78° to its shortest bond (to Y)", "isotope": "17O", "quadrupole_coupling_size_MHz": 0.847, "highest_NQR_line_MHz": 0.242}, "O22": {"Vzz_1e21_V_per_m2": 1.39, "asymmetry": 0.54, "Vzz_axis": "at 31° to its shortest bond (to Y)", "isotope": "17O", "quadrupole_coupling_size_MHz": 0.861, "highest_NQR_line_MHz": 0.246}, "O23": {"Vzz_1e21_V_per_m2": 1.44, "asymmetry": 0.38, "Vzz_axis": "at 78° to its shortest bond (to Y)", "isotope": "17O", "quadrupole_coupling_size_MHz": 0.892, "highest_NQR_line_MHz": 0.26}, "O24": {"Vzz_1e21_V_per_m2": 1.32, "asymmetry": 0.54, "Vzz_axis": "at 51° to its shortest bond (to Y)", "isotope": "17O", "quadrupole_coupling_size_MHz": 0.816, "highest_NQR_line_MHz": 0.233}}}, "structure": {"cell": {"a": 9.242, "b": 9.25, "c": 9.251, "alpha": 109.49, "beta": 109.4, "gamma": 109.46}, "sites": [["Gd", "1a", 0, 0, 0], ["Gd", "1a", 0.0315, 0.7498, 0.2182], ["Gd", "1a", 0.2193, 0.968, 0.6878], ["Gd", "1a", 0.2836, 0.4677, 0.2509], ["Gd", "1a", 0.5017, 0.9365, 0.4358], ["Gd", "1a", 0.7816, 0.4668, 0.7489], ["Y", "1a", 0.0005, 0.4988, 0.5008], ["Y", "1a", 0.2492, 0.219, 0.4696], ["Y", "1a", 0.2513, 0.7161, 0.967], ["Y", "1a", 0.4679, 0.6848, 0.7191], ["Y", "1a", 0.4998, 0.4355, 0.936], ["Y", "1a", 0.5346, 0.2509, 0.2185], ["Y", "1a", 0.7171, 0.9681, 0.1848], ["Y", "1a", 0.7506, 0.2182, 0.9693], ["Y", "1a", 0.7508, 0.7173, 0.4668], ["Y", "1a", 0.9677, 0.1849, 0.7171], ["O", "1a", 0.0135, 0.7483, 0.9559], ["O", "1a", 0.0193, 0.2598, 0.9973], ["O", "1a", 0.0234, 0.4458, 0.7276], ["O", "1a", 0.2085, 0.4463, 0.4598], ["O", "1a", 0.2198, 0.2313, 0.7098], ["O", "1a", 0.2404, 0.6764, 0.1947], ["O", "1a", 0.2615, 0.7568, 0.7401], ["O", "1a", 0.2848, 0.2071, 0.2322], ["O", "1a", 0.2928, 0.993, 0.4801], ["O", "1a", 0.479, 0.9878, 0.2031], ["O", "1a", 0.4826, 0.178, 0.9399], ["O", "1a", 0.4907, 0.6862, 0.9797], ["O", "1a", 0.5144, 0.4899, 0.198], ["O", "1a", 0.5178, 0.4565, 0.6966], ["O", "1a", 0.5252, 0.7288, 0.5132], ["O", "1a", 0.7109, 0.1861, 0.7007], ["O", "1a", 0.7158, 0.9476, 0.9265], ["O", "1a", 0.7397, 0.4783, 0.4969], ["O", "1a", 0.7634, 0.9573, 0.4358], ["O", "1a", 0.7785, 0.4862, 0.0097], ["O", "1a", 0.7939, 0.2497, 0.2393], ["O", "1a", 0.9784, 0.704, 0.4271], ["O", "1a", 0.9795, 0.9812, 0.2416], ["O", "1a", 0.9859, 0.9454, 0.7349]], "relaxed_in": "r²SCAN", "starting_structure": "a calculated one from the Materials Project"}, "ground_state": {"method": "r²SCAN", "program": "dft", "energy_above_hull_meV_per_atom": 1, "magnetic_order": "ferrimagnetic", "kind_of_order_is_decided_in_this_method": false}, "notes_on_the_results": {"notes": ["By Löwdin's projections, O10's p orbital along the axis of Vzz holds 1.66 electrons, and the two across it 1.68 each on average; O19's p orbital along the axis of Vzz holds 1.66 electrons, and the two across it 1.68 each on average; O2's p orbital along the axis of Vzz holds 1.66 electrons, and the two across it 1.68 each on average. These counts move charge from anions to cations, so they compare only between sites with like neighbours, and to about 0.03 electron. In our tests an imbalance of under 0.2 electron followed the gradient poorly.", "The gradient at Gd1, Gd2, Gd3, Gd4, Gd5 and Gd6 is less sure than the known error says: in our tests on three metals, Gd's was 0.4 to 1.6 times the measured one.", "The remaining notes are on the crystal's structure and ground state.", "The magnetic order is undecided, since the lowest states are too close to rank with confidence.", "The gap depends on the order: in r²SCAN and on the same k-points, another state, with opposed spins and no net moment, has a gap that is 0.06 eV wider."]}, "run_times": {"this_property": ["r²SCAN single point with electric field gradients (40 atoms, 4×4×4 k-mesh, spin-polarised): 3.6 min on 16 vCPUs (AMD EPYC).", "r²SCAN single point (40 atoms, 4×4×4 k-mesh, spin-polarised): 4.7 min on 16 vCPUs (AMD EPYC).", "Together these used 2.2 vCPU-hours."]}}